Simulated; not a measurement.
{"formula": "YbCd(OH)2Br2", "space_group": "P3m1", "property": "one free layer's structure and bands, and the energy to peel it off the crystal", "method": {"name": "r²SCAN+rVV10", "program": "dft", "known_error": "Layers with moments or a Hubbard U are all but untested against measurement, and in our tests of r²SCAN+rVV10 on others its exfoliation energies lay within the wide scatter of measurements for three crystals and 35% under the one measurement for a fourth, and of gapless layers only graphene has been compared, whose work function it put 0.3 eV too low."}, "notes": ["The layers touch through hydrogen atoms and may be held by hydrogen bonds, which hold none of the crystals in our tests.", "The layer is polar, so its work functions are for its lower face and then its upper one, by the heights in its structure.", "The layer's values leave out spin–orbit coupling.", "The free layer keeps the order of spins that it has within the crystal, and no other was tried.", "Without a Hubbard U, r²SCAN can turn an insulating oxide or halide with moments into a metal, so the real layer may have a gap.", "The shortest contact between the crystal's layers is H–Br.", "The layer was relaxed with about 14 Å of vacuum between its images, keeping its symmetry, and wasn't tested for distortions or unstable vibrations. Its cell is converged to about 0.3% by its stress, with any steps made between relaxations in fixed cells.", "The space group and the ground state are the bulk crystal's, as are the sizes of the errors in the later notes, though their warnings about the method hold for the layer too.", "The remaining notes are on the crystal's structure and ground state.", "r²SCAN binds trivalent Yb too weakly, by about 0.6 eV for each Yb atom beyond its usual error, and divalent YbCl₂ by 0.4, in our tests against measurement.", "r²SCAN+rVV10 can give a metal moments that are too large, or that the real one lacks, and can choose the wrong order."], "caution": "The crystal's structure or ground state is in some doubt; see the notes after the results.", "values": {"exfoliation_energy_meV_per_Å2": 36.7, "exfoliation_energy_meV_per_atom": 59, "layer_band_gap_eV": 0.0, "layer_states_at_fermi_level_per_eV_per_atom": 0.69, "layer_work_function_eV": [4.8, 2.45], "layer_step_in_vacuum_level_eV": 2.36, "layer_magnetic_order": "ferromagnetic", "layer_net_moment_μB_per_formula_unit": 0.33, "layer_thickness_between_outermost_nuclei_Å": 8.68, "layer_strain_when_freed_percent": -0.5, "layer_spacing_in_the_crystal_Å": 10.35, "shortest_contact_between_layers_Å": 2.84}, "structure": {"free_layer": {"layer_group_in_its_standard_setting": "p3m1", "cell": {"a": 3.832, "b": 3.832, "gamma": 120.0}, "columns": ["element", "x", "y", "height_Å", "moment_within_its_sphere_μB"], "atoms": [["Yb", 0.0, 0.0, -2.516, 0.34], ["Cd", 0.6667, 0.3333, 2.646, 0.0], ["O", 0.3333, 0.6667, -1.767, 0.0], ["O", 0.3333, 0.6667, 3.372, 0.0], ["H", 0.3333, 0.6667, -0.797, 0.0], ["H", 0.3333, 0.6667, 4.341, 0.0], ["Br", 0.6667, 0.3333, -4.341, 0.0], ["Br", 0.0, 0.0, 0.735, 0.0]], "relaxed_in": "r²SCAN+rVV10"}, "bulk_crystal": {"cell": {"a": 3.852, "c": 10.352}, "sites": [["Yb", "1a", 0, 0, 0], ["Cd", "1b", "1/3", "2/3", 0.4886], ["O", "1c", "2/3", "1/3", 0.0622], ["O", "1c", "2/3", "1/3", 0.5482], ["H", "1c", "2/3", "1/3", 0.1561], ["H", "1c", "2/3", "1/3", 0.642], ["Br", "1a", 0, 0, 0.3004], ["Br", "1b", "1/3", "2/3", 0.8124]], "relaxed_in": "r²SCAN+rVV10", "starting_structure": "a calculated one from the Open Quantum Materials Database"}}, "ground_state": {"method": "r²SCAN+rVV10", "program": "dft", "energy_above_hull_meV_per_atom": 67, "magnetic_order": "ferromagnetic", "kind_of_order_is_decided_in_this_method": false}, "notes_on_the_results": {"notes": ["The remaining notes are on the crystal's structure and ground state.", "The magnetic order is undecided, since the lowest states are too close to rank with confidence.", "r²SCAN puts ytterbium's filled 4f states too high, which often closes a gap, and then makes its magnetic order unreliable. In that functional the crystal's electrons nearly fill whole bands, so the real one may well be a semiconductor.", "Spin–orbit coupling takes the ground state's density of states at the Fermi level from 0.40 to 0.64 per eV per atom. So large a change may come from a sharp peak, and is then unreliable.", "Spin–orbit coupling takes the ground state's largest spin moment from 0.18 to 0.12 μB.", "Its moment on Yb probably comes from its 4f states lying too high, since divalent Yb has none."]}, "run_times": {"this_property": ["r²SCAN+rVV10 single point, 7 runs (8 atoms, spin-polarised): from 10 s (225 k-points, cell with vacuum) to 1.9 min (1,575 k-points) on 16 vCPUs (Intel Xeon), summing to 5.9 min.", "r²SCAN+rVV10 relaxation in a fixed cell, 4 runs (8 atoms, spin-polarised): from 18 s (225 k-points, cell with vacuum, 5 steps) to 87 s (1,575 k-points, 4 steps) on 16 vCPUs (Intel Xeon), summing to 2.8 min.", "r²SCAN+rVV10 single point with band energies (8 atoms, 225 k-points, bands at 121 k-points, spin-polarised, cell with vacuum): 29 s on 16 vCPUs (Intel Xeon).", "Together these used 2.5 vCPU-hours."]}}